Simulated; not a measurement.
{"formula": "BeCdSn2As4", "space_group": "I-4", "property": "surface energy and band edges", "of": {"face": "(0 0 1)", "terminations": ["half a plane of As, with BeSn at 1.34 Å beneath it as cut", "half a plane of As, with CdSn at 1.59 Å beneath it as cut"]}, "method": {"name": "r²SCAN+rVV10 on a slab", "program": "dft"}, "notes": ["The cut leaves half of one plane on each side, and a face that ends in a whole plane can have very different values.", "The cut breaks 5.9 Sn–As (2.60 to 2.64 Å), 3.0 Be–As (2.28 Å) and 3.0 Cd–As (2.61 Å) bonds per nm², for the two new faces together.", "The slab's two sides differ, so its energy and stress are their means, and any pair of numbers is in the order of the terminations.", "The slab is bare and stoichiometric. A learned potential (PET-OMat) chose its cut.", "The values leave out spin–orbit coupling.", "The remaining notes are on the crystal's structure and ground state.", "With spin–orbit coupling a gap in r²SCAN+rVV10 is usually too narrow, so it needn't be nearer the real one than the gap without."], "caution": "Some of these results are doubtful; see the notes after them.", "values": {"mean_surface_energy_J_per_m2": null, "ionisation_energy_eV": null, "electron_affinity_eV": null}, "structure": {"cell": {"a": 5.817, "c": 11.733}, "sites": [["Be", "2a", 0, 0, 0], ["Cd", "2c", 0, 0.5, 0.25], ["Sn", "2b", 0, 0, 0.5], ["Sn", "2d", 0, 0.5, 0.75], ["As", "8g", 0.2238, 0.2248, 0.8854]], "relaxed_in": "r²SCAN+rVV10", "starting_structure": "a calculated one from the Open Quantum Materials Database", "slab": {"atoms": 64, "thickness_A": 23.5, "surface_cell": {"a": 5.82, "b": 11.63, "gamma": 90.0}}}, "ground_state": {"method": "r²SCAN+rVV10", "program": "dft", "energy_above_hull_meV_per_atom": 22, "magnetic_order": "none"}, "notes_on_the_results": {"notes": ["As cut, the slab has an electric field inside, from a polar cut or from charge that passes between its sides, and it wasn't relaxed. Another termination of this face needn't have one. Such a field tilts a slab's levels, and makes its energy depend on its thickness. So its figures are unreliable, and none is given as a value.", "The remaining notes are on the crystal's structure and ground state.", "In r²SCAN+rVV10, a gap as narrow as this crystal's is often half the real one, or less."], "on_the_method": {"known_error": "None applies, since it gives no value."}}, "run_times": {"this_property": ["The learned potential PET-OMat, first guess at the structure, which DFT may not use (8 atoms): 11 s on 4 vCPUs (AMD EPYC).", "The learned potential PET-OMat, screening and relaxations of candidate slabs, 3 runs (at most 128 atoms): from 60 s (1 face) to 8.2 min (14 faces) on 16 vCPUs, summing to 11 min.", "r²SCAN+rVV10 single point, 35 runs: from 11 s (8 atoms, 168 k-points) to 8.6 min (64 atoms, 50 k-points, cell with vacuum) on 16 vCPUs (Intel Xeon), summing to 92 min.", "r²SCAN+rVV10 single point, 2 runs (8 atoms): 53 s (140 k-points) and 54 s (150 k-points) on 4 vCPUs (Intel Xeon).", "r²SCAN+rVV10 relaxation in a fixed cell, 9 runs (cell with vacuum): from 1.7 min (48 atoms, 8 k-points, 6 steps) to 6.4 min (64 atoms, 21 k-points, 6 steps) on 16 vCPUs, summing to 34 min.", "r²SCAN+rVV10 single point with band energies, 3 runs (cell with vacuum): from 3.2 min (56 atoms, 12 k-points, bands at 17 k-points) to 7.7 min (112 atoms, 6 k-points, bands at 14 k-points) on 16 vCPUs (Intel Xeon), summing to 17 min.", "r²SCAN+rVV10 single point with band energies, 2 runs (8 atoms, bands at 1 k-point): 16 s (75 k-points) and 20 s (5×5×5 k-mesh) on 4 vCPUs (Intel Xeon).", "HSE06 single point with band energies (8 atoms, 75 k-points, bands at 1 k-point): 22 s on 16 vCPUs (Intel Xeon).", "HSE06 single point, 4 runs (cell with vacuum): from 4.1 min (40 atoms, 6 k-points) to 20 min (80 atoms, 4 k-points) on 16 vCPUs (Intel Xeon), summing to 47 min.", "Together these used 54 vCPU-hours.", "These runs were for 7 cuts of its faces together."]}}